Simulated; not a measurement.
{"formula": "CsCu2MoBr8", "space_group": "C2/m", "property": "electric field gradients and quadrupole couplings", "method": {"name": "r²SCAN+U+rVV10 (U = 2.7 eV on Mo)", "program": "dft", "known_error": "In our tests on 74 crystals, none a known magnet or with a U, 83 quadrupole couplings lay typically 10% from the measured ones, but small ones can be far off, and in four salts with nearly degenerate d orbitals Fe's Mössbauer splittings were mostly 1.6 to 3 times too large."}, "notes": ["The gradients are for atoms at rest. Vzz is the tensor's principal value of largest size. A coupling is the size of eQVzz/h, for the isotope's tabulated quadrupole moment Q (Stone, IAEA, INDC(NDS)-0833, 2021). A site's number counts its element's sites in the structure's order.", "The gradients are those of the magnetic state, whose order, uneven filling of the orbitals or slight distortion can give a site a gradient or an asymmetry that the structure's symmetry forbids. Where it makes a site's atoms differ, the largest is given. An NQR line leaves out the hyperfine field of that order, which would split it.", "The remaining notes are on the crystal's structure and ground state.", "r²SCAN binds monovalent Cu in halides too weakly against divalent Cu and the metal, by 0.3 to 0.5 eV for each Cu atom in our tests against measurement. So it makes the real CuCl, CuBr and CuI unstable, and halides with less Cu too stable.", "r²SCAN+U+rVV10 can choose the wrong magnetic order, or give one to a crystal that really has none."], "caution": "Some of these results are doubtful; see the notes after them.", "structure": {"cell": {"a": 10.311, "b": 7.33, "c": 10.016, "beta": 98.11}, "sites": [["Cs", "2a", 0, 0, 0], ["Cu", "4i", 0.365, 0, 0.7026], ["Mo", "2c", 0, 0, 0.5], ["Br", "4i", 0.2496, 0, 0.4847], ["Br", "4i", 0.3346, 0, 0.9246], ["Br", "8j", 0.0251, 0.2451, 0.6915]], "relaxed_in": "r²SCAN+U+rVV10 (U = 2.7 eV on Mo)", "starting_structure": "a calculated one from the Alexandria database"}, "values": {"sites": {"Cs": {"Vzz_1e21_V_per_m2": -5.27, "asymmetry": 0.74, "isotope": "133Cs", "quadrupole_coupling_size_MHz": 0.437, "highest_NQR_line_MHz": 0.088}, "Cu": {"Vzz_1e21_V_per_m2": 10.8, "asymmetry": 0.71, "Vzz_axis": "towards a neighbouring Br", "isotope": "63Cu", "quadrupole_coupling_size_MHz": 57.2, "highest_NQR_line_MHz": 30.9}, "Mo": {"Vzz_1e21_V_per_m2": 1.06, "asymmetry": 0.12, "isotope": "95Mo", "quadrupole_coupling_size_MHz": 0.562, "highest_NQR_line_MHz": 0.168}, "Br1": {"Vzz_1e21_V_per_m2": -29.3, "asymmetry": 0.76, "isotope": "79Br", "quadrupole_coupling_size_MHz": 219, "highest_NQR_line_MHz": 119}, "Br2": {"Vzz_1e21_V_per_m2": 24.3, "asymmetry": 0.62, "isotope": "79Br", "quadrupole_coupling_size_MHz": 182, "highest_NQR_line_MHz": 96.4}, "Br3": {"Vzz_1e21_V_per_m2": 24.8, "asymmetry": 0.99, "isotope": "79Br", "quadrupole_coupling_size_MHz": 185, "highest_NQR_line_MHz": 107}}}, "ground_state": {"method": "r²SCAN+U+rVV10", "program": "dft", "energy_above_hull_meV_per_atom": 105, "magnetic_order": "ferrimagnetic"}, "notes_on_the_results": {"notes": ["By Löwdin's projections, Cu's d orbitals hold 9.52 electrons, and dxy + dx²−y² − (dxz + dyz)/2 − dz² is +0.39, with z along the axis of Vzz. These counts move charge from anions to cations, so they compare only between sites with like neighbours, and to about 0.03 electron. A positive imbalance makes Vzz more positive, but uneven p orbitals, which aren't counted, often outweigh it.", "At Cs, Mo, Br1, Br2 and Br3, a coarser mesh of k-points may change the gradient by up to a quarter, or by 0.04 × 10²¹ V/m² where it is small.", "Where the asymmetry is near 1, Vzz's sign and axis say little.", "The remaining notes are on the crystal's structure and ground state.", "The electrons with a U may settle in several states, and this is the lowest that a search found in this cell.", "The crystal comes out as a metal with its U, which suits insulators: a U favours moments, and an order of charges or orbitals that would open a gap can be missed."]}, "run_times": {"this_property": ["r²SCAN+U+rVV10 single point with electric field gradients, 2 runs (12 atoms, spin-polarised): 78 s (500 k-points) and 1.8 min (256 k-points) on 16 vCPUs (Intel Xeon).", "r²SCAN+U+rVV10 single point (12 atoms, 256 k-points, spin-polarised): 79 s on 16 vCPUs (Intel Xeon).", "Together these used 70 vCPU-minutes."]}}